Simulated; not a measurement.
{"case": "Cd in place of Ga at the interface of InAs on GaSb(001)", "method": "The results below are calculated by density functional theory, and not measured. Each follows the name of its functional. The learned potential PET-MAD relaxed 54 starting structures. From its lowest and displacements of the best, r²SCAN in our DFT code (PAW, 500 eV, Gaussian smearing of 0.1 eV) relaxed 12 to 0.02 eV/Å on a shifted 3×3 k-mesh, and gave the listed sites' values on 7×7. The cell keeps the clean superlattice's size. HSE06, also in our DFT code, ran on the whole cell at r²SCAN's structures. Its value is its difference from r²SCAN on 2×2, added to r²SCAN's. Taking that on 2×2 with another shift instead moves the energies and shifts that are given by up to 0.01 eV. For 1 of HSE06's sites our DFT code warned that a state with a gap or unpaired electrons might lie lower, which wasn't pursued. Band edges are the bulk crystal's in the same functional, placed in the cell by the potential at its atoms. A site has spin only where a moment is given. Nothing has spin–orbit coupling.", "check_against_measurements": "Eight partition energies, of B, P and As between Si or Ge and SiGe and of Be and Zn at junctions on GaAs and InP, were compared with values worked out from measured concentrations, after scaling to the measured alloy where that differed. r²SCAN had the preferred side right in all eight and missed them by 0.05 eV (root mean square), and HSE06 by 0.07 eV, against 0.12 eV for guessing no preference. Arsenic was tested only against Ge, and the values on Si are means over two ordered alloys, of which that with 25% Ge gave P no preference. No measurement tested the segregation energies to the interface itself, the shifts, the offsets, any interstitial, any other dopant or host, or any other sort of junction.", "numerical_checks": "In 13 cases at such junctions, r²SCAN single points in VASP came within 0.02 eV of our DFT code's for one segregation energy each and any shift, and a finer k-mesh moved those by up to 0.02 eV. A longer search found no lower site for that energy. In eight more, with Li, Na, Cu, Br, Tl, Pb, Sc and Cd, r²SCAN in VASP came within 0.03 eV.", "limits": "This is one ordered interface at 0 K, with one dopant atom in each cell. It has no steps, dislocations, vacancies, clusters or second phases, which can dominate a real sample, and nothing tests whether so much of the dopant would dissolve.", "interface": "Calculated figures here are r²SCAN's, unless another method is named. The cell is a coherent (001) superlattice of 32 Å of GaSb and 29 Å of InAs, in the zinc-blende structure, at r²SCAN's lattice constant of GaSb (a = 6.132 Å). The InAs is stretched by 0.4% in the plane. Both interfaces have In–Sb bonds. In r²SCAN the clean cell has no gap on a k-mesh through Γ, so a small shift of the bands can move charge between the layers. The atoms and the period were relaxed in r²SCAN from the ideal lattice's sites. No intermixed or stepped interface was tried, and there are no dislocations.", "definitions": "The segregation energy is that of the cell with Cd on the lowest site found at the interface, less that with it on the lowest found in one side's interior, both in place of Ga. It is negative where the dopant prefers the interface, which reaches from about 5.7 Å under the boundary to 3.2 Å over it. The boundary is the height at which GaSb, below, meets InAs. The energies in sites count from that lowest site at the interface. Every cell is neutral and has one dopant, so in an interior too the dopants form a sheet. Its carriers can pass to the other side, 1 to 2 nm away, so that reference isn't a bulk crystal's at a set Fermi level. The shift is the rise that the dopant gives to the bands of InAs against those of GaSb, from the electrostatic potential at each side's deep atoms, followed along its slope to the boundary. Only one of the cell's two interfaces is doped. An offset is the edge of InAs less that of GaSb. It wasn't tried in place of Sb, In or As or as an interstitial, where it may lie lower.", "warnings": ["There is no value at a lower density, so how far the results are from a lone dopant's is untested."], "dopant_density_in_1e14_per_cm2": 1.33, "segregation_energy_eV": {"from the interior of GaSb": {"r2SCAN": -0.03, "HSE06": -0.04}}, "band_offset_shift_eV": {"r2SCAN": null, "HSE06": null}, "lowest_site_at_the_interface": {"relaxed_in": "r2SCAN", "place": "the second atomic layer of GaSb", "sort": "in place of Ga", "height_over_the_boundary_A": -2.4, "neighbours": "4 Sb at 2.73 to 2.76 Å", "replaces_atom": 77}, "band_offsets_eV": {"r2SCAN": {"clean": {"valence": -0.4, "conduction": -0.77}}, "HSE06": {"clean": {"valence": -0.42, "conduction": -0.87}}}, "sites": [{"relaxed_in": "r2SCAN", "place": "the interior of GaSb", "sort": "in place of Ga", "height_over_the_boundary_A": -17.7, "neighbours": "4 Sb at 2.74 Å", "replaces_atom": 37, "counts_as_the_interface": false, "energy_eV": {"r2SCAN": 0.03, "HSE06": 0.04}}, {"relaxed_in": "r2SCAN", "place": "the eighth atomic layer of GaSb", "sort": "in place of Ga", "height_over_the_boundary_A": -11.6, "neighbours": "4 Sb at 2.74 Å", "replaces_atom": 53, "counts_as_the_interface": false, "energy_eV": {"r2SCAN": 0.03}}, {"relaxed_in": "r2SCAN", "place": "the fourth atomic layer of GaSb", "sort": "in place of Ga", "height_over_the_boundary_A": -5.5, "neighbours": "4 Sb at 2.73 to 2.74 Å", "replaces_atom": 69, "counts_as_the_interface": true, "energy_eV": {"r2SCAN": 0.03, "HSE06": 0.03}, "band_offset_shift_eV": {"r2SCAN": null, "HSE06": null}}, {"relaxed_in": "r2SCAN", "place": "the second atomic layer of GaSb", "sort": "in place of Ga", "height_over_the_boundary_A": -2.4, "neighbours": "4 Sb at 2.73 to 2.76 Å", "replaces_atom": 77, "counts_as_the_interface": true, "energy_eV": {"r2SCAN": 0.0, "HSE06": 0.0}, "band_offset_shift_eV": {"r2SCAN": null, "HSE06": null}}], "change_in_an_electrons_potential_energy": {"about": "In r²SCAN, with the dopant on that lowest site: the median over the other atoms in slices of 4 Å, against the deep atoms of GaSb.", "height_over_the_boundary_A": [-30, -26, -22, -18, -14, -10, -6, -2, 2, 6, 10, 14, 18, 22, 26, 28], "eV": [-0.03, -0.04, -0.03, -0.02, 0.01, 0.05, 0.14, 0.21, 0.19, 0.14, 0.11, 0.09, 0.06, 0.03, 0.0, -0.02]}, "why_null": ["For r²SCAN's shift, HSE06's shift and a shift in sites: the doped cell has a partly filled band or bent bands, so that the shift depends on where it's read."], "structures": {"about": "Cartesian positions in Å, both relaxed in r²SCAN. The doped one has the lowest site at the interface, and began from PET-MAD's relaxed structure. Atoms count from 1.", "cell": [[8.672, 0.0, 0.0], [0.0, 8.672, 0.0], [0.0, 0.0, 61.5355]], "boundary_z": 32.34, "clean": ["Sb -0.001 2.169 0.822", "Sb -0.002 6.504 0.822", "Sb 4.335 2.169 0.822", "Sb 4.335 6.505 0.823", "Ga -0.002 0.000 2.342", "Ga -0.001 4.337 2.342", "Ga 4.335 0.001 2.343", "Ga 4.334 4.337 2.342", "Sb 2.166 0.001 3.878", "Sb 2.167 4.337 3.879", "Sb 6.503 0.001 3.879", "Sb 6.503 4.337 3.878", "Ga 2.166 2.169 5.411", "Ga 2.167 6.505 5.411", "Ga 6.503 2.169 5.411", "Ga 6.502 6.505 5.411", "Sb -0.001 2.169 6.945", "Sb -0.001 6.505 6.944", "Sb 4.335 2.169 6.944", "Sb 4.335 6.505 6.945", "Ga -0.001 0.001 8.478", "Ga -0.001 4.337 8.478", "Ga 4.335 0.001 8.478", "Ga 4.335 4.337 8.478", "Sb 2.167 0.001 10.011", "Sb 2.167 4.337 10.012", "Sb 6.503 0.001 10.012", "Sb 6.503 4.337 10.011", "Ga 2.167 2.169 11.545", "Ga 2.167 6.505 11.545", "Ga 6.503 2.169 11.545", "Ga 6.503 6.505 11.545", "Sb -0.001 2.169 13.078", "Sb -0.001 6.505 13.078", "Sb 4.335 2.169 13.078", "Sb 4.335 6.505 13.078", "Ga -0.001 0.001 14.612", "Ga -0.001 4.337 14.612", "Ga 4.335 0.001 14.612", "Ga 4.335 4.337 14.612", "Sb 2.167 0.001 16.145", "Sb 2.167 4.337 16.145", "Sb 6.503 0.001 16.145", "Sb 6.503 4.336 16.145", "Ga 2.167 2.169 17.678", "Ga 2.167 6.505 17.678", "Ga 6.503 2.168 17.679", "Ga 6.503 6.504 17.678", "Sb 0.000 2.168 19.212", "Sb -0.001 6.504 19.212", "Sb 4.335 2.168 19.212", "Sb 4.335 6.504 19.212", "Ga 0.000 0.000 20.745", "Ga 0.000 4.336 20.745", "Ga 4.336 0.000 20.745", "Ga 4.336 4.336 20.745", "Sb 2.168 0.000 22.279", "Sb 2.168 4.336 22.279", "Sb 6.504 0.000 22.279", "Sb 6.504 4.336 22.279", "Ga 2.168 2.168 23.812", "Ga 2.168 6.504 23.812", "Ga 6.504 2.168 23.812", "Ga 6.504 6.504 23.812", "Sb 0.000 2.168 25.345", "Sb 0.000 6.504 25.345", "Sb 4.336 2.168 25.345", "Sb 4.336 6.504 25.345", "Ga 0.000 0.000 26.879", "Ga 0.000 4.336 26.879", "Ga 4.336 0.000 26.879", "Ga 4.336 4.336 26.879", "Sb 2.168 0.000 28.411", "Sb 2.168 4.336 28.412", "Sb 6.504 0.000 28.412", "Sb 6.504 4.336 28.412", "Ga 2.168 2.168 29.947", "Ga 2.168 6.504 29.948", "Ga 6.504 2.168 29.948", "Ga 6.504 6.504 29.948", "Sb 0.000 2.168 31.468", "Sb 0.000 6.504 31.467", "Sb 4.336 2.168 31.467", "Sb 4.336 6.504 31.468", "In 0.000 0.000 33.227", "In 0.000 4.336 33.226", "In 4.336 0.000 33.226", "In 4.335 4.336 33.227", "As 2.168 0.000 34.748", "As 2.167 4.336 34.749", "As 6.504 0.000 34.748", "As 6.504 4.336 34.748", "In 2.168 2.168 36.273", "In 2.168 6.504 36.273", "In 6.504 2.168 36.272", "In 6.503 6.504 36.273", "As -0.001 2.168 37.792", "As 0.000 6.504 37.792", "As 4.336 2.167 37.792", "As 4.336 6.504 37.792", "In 0.000 0.000 39.313", "In -0.001 4.336 39.313", "In 4.336 0.000 39.313", "In 4.336 4.335 39.313", "As 2.168 0.000 40.833", "As 2.168 4.335 40.833", "As 6.504 0.000 40.833", "As 6.503 4.336 40.833", "In 2.168 2.168 42.353", "In 2.168 6.503 42.353", "In 6.504 2.168 42.353", "In 6.504 6.504 42.353", "As 0.000 2.167 43.873", "As 0.000 6.503 43.873", "As 4.336 2.168 43.873", "As 4.336 6.504 43.873", "In 0.000 -0.001 45.393", "In 0.000 4.335 45.392", "In 4.336 0.000 45.393", "In 4.336 4.336 45.393", "As 2.168 0.000 46.912", "As 2.168 4.336 46.913", "As 6.504 0.000 46.913", "As 6.504 4.335 46.912", "In 2.168 2.168 48.432", "In 2.168 6.504 48.433", "In 6.504 2.168 48.433", "In 6.504 6.503 48.432", "As 0.000 2.167 49.952", "As -0.001 6.504 49.952", "As 4.336 2.168 49.952", "As 4.336 6.504 49.953", "In 0.000 -0.001 51.473", "In 0.000 4.336 51.472", "In 4.336 0.000 51.472", "In 4.335 4.336 51.473", "As 2.168 0.000 52.992", "As 2.167 4.336 52.993", "As 6.503 0.000 52.992", "As 6.504 4.336 52.992", "In 2.167 2.167 54.512", "In 2.168 6.504 54.512", "In 6.504 2.168 54.512", "In 6.503 6.504 54.512", "As -0.001 2.168 56.033", "As -0.001 6.504 56.033", "As 4.335 2.168 56.033", "As 4.335 6.504 56.033", "In -0.001 -0.001 57.552", "In -0.001 4.336 57.552", "In 4.335 0.000 57.552", "In 4.334 4.336 57.552", "As 2.167 0.000 59.077", "As 2.167 4.336 59.078", "As 6.503 0.000 59.077", "As 6.503 4.336 59.076", "In 2.167 2.168 60.599", "In 2.167 6.504 60.599", "In 6.503 2.168 60.599", "In 6.502 6.503 60.598"], "doped": ["Sb -0.009 2.178 0.813", "Sb -0.009 6.514 0.813", "Sb 4.327 2.178 0.813", "Sb 4.327 6.514 0.813", "Ga -0.009 0.010 2.329", "Ga -0.009 4.346 2.329", "Ga 4.327 0.010 2.329", "Ga 4.327 4.346 2.329", "Sb 2.159 0.010 3.865", "Sb 2.159 4.346 3.865", "Sb 6.495 0.010 3.865", "Sb 6.495 4.346 3.865", "Ga 2.159 2.178 5.394", "Ga 2.159 6.514 5.395", "Ga 6.495 2.178 5.394", "Ga 6.495 6.514 5.395", "Sb -0.008 2.178 6.927", "Sb -0.008 6.514 6.928", "Sb 4.327 2.178 6.927", "Sb 4.327 6.514 6.928", "Ga -0.008 0.011 8.458", "Ga -0.008 4.346 8.458", "Ga 4.327 0.011 8.458", "Ga 4.327 4.346 8.458", "Sb 2.159 0.011 9.991", "Sb 2.159 4.346 9.991", "Sb 6.495 0.011 9.989", "Sb 6.495 4.346 9.989", "Ga 2.159 2.178 11.523", "Ga 2.159 6.514 11.521", "Ga 6.495 2.178 11.521", "Ga 6.495 6.514 11.518", "Sb -0.010 2.178 13.055", "Sb -0.010 6.514 13.052", "Sb 4.328 2.178 13.055", "Sb 4.328 6.514 13.052", "Ga -0.011 0.009 14.585", "Ga -0.011 4.348 14.585", "Ga 4.329 0.009 14.585", "Ga 4.329 4.348 14.585", "Sb 2.159 0.007 16.114", "Sb 2.159 4.350 16.114", "Sb 6.495 0.008 16.120", "Sb 6.495 4.348 16.120", "Ga 2.159 2.178 17.637", "Ga 2.159 6.514 17.652", "Ga 6.494 2.178 17.650", "Ga 6.495 6.514 17.656", "Sb -0.003 2.178 19.173", "Sb -0.007 6.514 19.187", "Sb 4.320 2.178 19.173", "Sb 4.324 6.514 19.187", "Ga -0.002 0.016 20.713", "Ga -0.002 4.339 20.712", "Ga 4.318 0.016 20.713", "Ga 4.318 4.339 20.713", "Sb 2.158 0.013 22.254", "Sb 2.158 4.341 22.254", "Sb 6.494 0.028 22.226", "Sb 6.494 4.328 22.226", "Ga 2.158 2.177 23.800", "Ga 2.158 6.513 23.788", "Ga 6.494 2.178 23.792", "Ga 6.494 6.514 23.716", "Sb -0.014 2.177 25.326", "Sb -0.045 6.513 25.266", "Sb 4.330 2.177 25.326", "Sb 4.361 6.513 25.265", "Ga -0.025 -0.020 26.838", "Ga -0.025 4.375 26.839", "Ga 4.340 -0.021 26.838", "Ga 4.340 4.375 26.838", "Sb 2.158 -0.050 28.301", "Sb 2.158 4.404 28.301", "Sb 6.493 0.026 28.399", "Sb 6.494 4.332 28.400", "Cd 2.159 2.177 29.930", "Ga 2.156 6.513 29.900", "Ga 6.495 2.179 30.004", "Ga 6.492 6.516 29.930", "Sb -0.056 2.176 31.520", "Sb -0.004 6.513 31.443", "Sb 4.375 2.178 31.521", "Sb 4.316 6.513 31.444", "In -0.037 0.004 33.249", "In -0.038 4.348 33.249", "In 4.357 0.005 33.249", "In 4.357 4.349 33.251", "As 2.160 0.003 34.742", "As 2.159 4.354 34.742", "As 6.496 -0.022 34.803", "As 6.496 4.380 34.804", "In 2.158 2.179 36.264", "In 2.157 6.514 36.279", "In 6.494 2.179 36.282", "In 6.492 6.516 36.350", "As -0.004 2.178 37.800", "As 0.008 6.514 37.829", "As 4.321 2.179 37.799", "As 4.306 6.515 37.830", "In -0.002 0.018 39.329", "In -0.004 4.338 39.329", "In 4.320 0.019 39.330", "In 4.320 4.338 39.330", "As 2.159 0.017 40.858", "As 2.158 4.340 40.858", "As 6.495 0.013 40.844", "As 6.494 4.343 40.844", "In 2.159 2.178 42.378", "In 2.160 6.514 42.364", "In 6.495 2.178 42.364", "In 6.496 6.514 42.357", "As -0.012 2.178 43.890", "As -0.010 6.514 43.883", "As 4.331 2.178 43.890", "As 4.330 6.514 43.883", "In -0.010 0.008 45.402", "In -0.010 4.348 45.402", "In 4.329 0.008 45.402", "In 4.329 4.348 45.402", "As 2.159 0.009 46.920", "As 2.159 4.347 46.920", "As 6.495 0.009 46.924", "As 6.495 4.348 46.924", "In 2.159 2.178 48.435", "In 2.159 6.514 48.437", "In 6.495 2.178 48.437", "In 6.495 6.514 48.440", "As -0.008 2.178 49.957", "As -0.008 6.514 49.959", "As 4.327 2.178 49.957", "As 4.326 6.514 49.959", "In -0.008 0.011 51.474", "In -0.009 4.346 51.474", "In 4.327 0.011 51.474", "In 4.327 4.346 51.474", "As 2.159 0.011 52.994", "As 2.159 4.346 52.994", "As 6.495 0.011 52.994", "As 6.495 4.346 52.994", "In 2.159 2.179 54.510", "In 2.159 6.515 54.510", "In 6.495 2.179 54.510", "In 6.495 6.515 54.509", "As -0.009 2.179 56.031", "As -0.009 6.515 56.031", "As 4.327 2.178 56.031", "As 4.327 6.514 56.031", "In -0.009 0.011 57.546", "In -0.009 4.347 57.546", "In 4.327 0.010 57.546", "In 4.327 4.347 57.546", "As 2.159 0.011 59.071", "As 2.159 4.347 59.071", "As 6.495 0.011 59.071", "As 6.495 4.347 59.071", "In 2.159 2.179 60.589", "In 2.159 6.515 60.589", "In 6.495 2.179 60.589", "In 6.495 6.515 60.589"]}, "run_times": ["r²SCAN relaxation in our DFT code, 13 runs (160 atoms): 464 to 1,003 s each on 16 vCPUs (AMD EPYC).", "search of the dopant's sites with the learned potential PET-MAD (160 atoms): 159 s on 16 vCPUs (AMD EPYC).", "r²SCAN single point in our DFT code, 4 runs (160 atoms): 282 to 310 s each on 32 vCPUs (AMD EPYC, Intel Xeon).", "r²SCAN single point in our DFT code, 5 runs (160 atoms): 443 to 635 s each on 60 vCPUs (Intel Xeon).", "HSE06 single point in our DFT code, 8 runs (160 atoms): 155 to 508 s each on 60 vCPUs (AMD EPYC, Intel Xeon).", "r²SCAN single point in our DFT code, 8 runs (160 atoms): 92 to 140 s each on 16 vCPUs (AMD EPYC).", "r²SCAN band edges of a bulk crystal in our DFT code, 4 runs (2 atoms): 5 to 9 s each on 16 vCPUs (AMD EPYC).", "HSE06 band edges of a bulk crystal in our DFT code, 2 runs (2 atoms): 11 to 12 s each on 16 vCPUs (AMD EPYC)."]}